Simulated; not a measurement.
{"formula": "Ce4Mg7Ge6", "space_group": "C2/m", "property": "magnetic ground state among collinear orders", "method": {"name": "r²SCAN", "program": "dft", "known_error": "On compounds of Ce, Yb and the actinides in our tests, it told rightly whether a magnet has a net moment or is an antiferromagnet in 29 of 41, and gave moments to 30 of 43 that have no magnetic order."}, "notes": ["The moments are spins alone, and a site's is that within a sphere whose radius is about 0.4 of its atom's shortest bond.", "A label such as Ce1 counts that element's sites, in the structure's order.", "The polarisation is averaged over about 0.1 eV.", "r²SCAN leaves the 4f electron of trivalent Ce at the Fermi level, which can make an insulator a metal. A partly filled 4f shell has several states in r²SCAN, and a calculation can end in one that is up to 0.1 eV per atom above the lowest.", "r²SCAN can give a metal moments that are too large, or that the real one lacks, and can choose the wrong order.", "The moment on Ce is the spin alone, without the orbital moment, which opposes the spin and is usually larger."], "caution": "Some of these results are doubtful; see the notes after them.", "values": {"magnetic_order": "ferromagnetic", "kind_of_order_is_decided_in_this_method": false, "net_moment_μB_per_formula_unit": 5.5, "magnetisation_T": 0.16, "site_moments_μB": {"Ce1": 1.07, "Ce2": 1.16, "Mg1": 0.05, "Ge1": -0.03}, "list_of_orders": [{"order": "parallel spins", "energy_meV_per_magnetic_atom": 0}, {"order": "spins opposed in none of the Ce2–Ce2 pairs at 3.82 Å, none of the Ce1–Ce2 pairs at 4.08 Å, all of the Ce1–Ce1 pairs at 4.49 Å and none of the Ce1–Ce2 pairs at 5.70 Å", "energy_meV_per_magnetic_atom": 2.5}, {"order": "spins opposed in none of the Ce2–Ce2 pairs at 3.82 Å, none of the Ce1–Ce2 pairs at 4.08 Å, none of the Ce1–Ce1 pairs at 4.49 Å and all of the Ce1–Ce2 pairs at 5.70 Å", "energy_meV_per_magnetic_atom": 7.2}, {"order": "spins opposed in all of the Ce2–Ce2 pairs at 3.82 Å, none of the Ce1–Ce2 pairs at 4.08 Å, all of the Ce1–Ce1 pairs at 4.49 Å and all of the Ce1–Ce2 pairs at 5.70 Å", "energy_meV_per_magnetic_atom": 21}]}, "structure": {"cell": {"a": 16.743, "b": 4.432, "c": 12.599, "beta": 122.11}, "sites": [["Ce", "4i", 0.1301, 0, 0.3394], ["Ce", "4i", 0.2334, 0, 0.1105], ["Mg", "2a", 0, 0, 0], ["Mg", "4i", 0.1885, 0, 0.6547], ["Mg", "4i", 0.4395, 0, 0.105], ["Mg", "4i", 0.4608, 0, 0.3621], ["Ge", "4i", 0.1067, 0, 0.8089], ["Ge", "4i", 0.3515, 0, 0.4739], ["Ge", "4i", 0.3797, 0, 0.8496]], "relaxed_in": "r²SCAN", "starting_structure": "a calculated one from the Materials Project"}, "ground_state": {"method": "r²SCAN", "program": "dft", "energy_above_hull_meV_per_atom": 0}, "notes_on_the_results": {"notes": ["By their coarse meshes of k-points, the list's energies can be several meV off.", "The magnetic order is undecided, since the lowest states are too close to rank with confidence. One of them has opposed spins and no net moment, and the values are for another.", "This is the lowest state found from 27 collinear starts. The list's distances and energies, per Ce, are from rougher runs with fewer k-points, on the structure relaxed from parallel spins. With the full k-points, and relaxed only where that promised a gain, the best other state lies 3.1 meV per Ce higher. The list leaves out further states, from +8.1 up."]}}